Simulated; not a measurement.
{"material": "amorphous Sr₀.₈Nb₀.₂O₁.₃ on 4H-SiC", "family": "amorphous insulators on GaN and silicon carbide", "design": {"channel": "4H-SiC", "host": "Sr", "guest": "Nb", "share": 0.2, "nitrogen": 0}, "what": "one periodic stack of amorphous Sr₀.₈Nb₀.₂O₁.₃ and 4H-SiC(0001), with two interfaces", "formula": "Nb8Sr32C120H24O64Si120", "method": "Quenched from the melt with the learned potential PET-MAD, and partly relaxed in r²SCAN with the channel's inner planes held. The barriers use this stack's line-up, HSE06 edges for the channel, and dielectric-dependent PBE0 edges for the vibrating glass. The channel is two mirrored halves, whose backs are capped with hydrogen and face each other across a gap.", "check_against_measurements": {"summary": "Barriers for holes were compared with 18 photoemission values from three groups, mostly of simple oxides on GaN. A change of insulator within one group's values was 0.63 eV off, against 1.03 eV for predicting no change, but among the metal oxides alone it was hardly better than predicting no change. Barriers for electrons failed the same check (1.6 eV off, no better than no change), and oxynitrides, the interface's own dipole and the other properties are unchecked.", "properties": {"barrier for holes": {"bar": "missed, with an error in a change of 0.63 eV, where 0.5 was allowed and predicting no change gives 1.03", "least_change_taken_as_resolved": "0.65 eV"}}, "failed": {"barrier for electrons": "an error in a change of 1.63 eV, against a bar of 0.50 and 1.60 for predicting no change"}}, "known_limit": "Against 12 measured cases on GaN and SiC, ten of this method's conduction edges were within about 0.8 eV, as often high as low. MgO's was about 3 eV too low, and that of an oxide of Al and Ti 1.5 eV too high. So a change in the barrier for electrons between insulators was no better than predicting none.", "caveats": ["By our own rule, a cell is partly crystallised if its cations' strongest Bragg peak is over half a perfect crystal's. Glassy ones have 0.15 to 0.4 of it, and some lie between.", "The hybrid's gaps of these glasses can miss those of real films by about 2 eV either way. Silica's is 9.9 eV against a measured 8.9 (Afanas'ev and Stesmans, 2000), and MgO's barriers on GaN are 2.3 eV for holes and 0.1 for electrons, against a measured 1.2 and 2.8 (Supardan and colleagues, 2019)."], "quench_ps": 13.8, "partly_crystallised": false, "strongest_bragg_peak_of_the_cations": 0.266, "barriers_ev": {"electrons": -0.806, "holes": 2.701}, "r2scan_gap_at_one_k_point_ev": 1.205, "largest_force_left_ev_angstrom": 0.111, "structure_from_learned_potential": {"lattice_angstrom": [[9.228, 5.328, 0.0], [-9.228, 5.328, 0.0], [0.0, 0.0, 48.994]], "sites_fractional": [["Si", 0.9975, 0.4991, 0.5615], ["Si", 0.1665, 0.8287, 0.5604], ["Si", 0.0045, 0.9981, 0.5613], ["Si", 0.1684, 0.3355, 0.5616], ["Si", 0.3395, 0.673, 0.5607], ["Si", 0.3323, 0.1644, 0.5607], ["Si", 0.4966, 0.5019, 0.5616], ["Si", 0.6717, 0.8357, 0.5512], ["Si", 0.5032, 0.0058, 0.5501], ["Si", 0.6604, 0.3363, 0.5607], ["Si", 0.8321, 0.6682, 0.5619], ["Si", 0.8328, 0.1658, 0.5621], ["C", 0.1686, 0.6649, 0.5472], ["C", 0.3324, 0.9979, 0.5458], ["C", 0.1672, 0.1669, 0.5473], ["C", 0.3341, 0.5041, 0.5473], ["C", 0.5042, 0.8374, 0.5453], ["C", 0.4958, 0.3351, 0.5469], ["C", 0.6653, 0.6658, 0.5466], ["C", 0.8377, 0.0028, 0.5468], ["C", 0.6705, 0.1722, 0.5464], ["C", 0.831, 0.5012, 0.5477], ["C", 0.0007, 0.8314, 0.5471], ["C", 0.9982, 0.3315, 0.5479], ["Si", 0.1659, 0.665, 0.5088], ["Si", 0.3319, 0.9998, 0.5072], ["Si", 0.1671, 0.1672, 0.5089], ["Si", 0.3324, 0.4997, 0.5089], ["Si", 0.4995, 0.8327, 0.5062], ["Si", 0.4986, 0.3342, 0.5087], ["Si", 0.6665, 0.6652, 0.5076], ["Si", 0.8358, 0.0018, 0.5077], ["Si", 0.6688, 0.1694, 0.5074], ["Si", 0.8334, 0.5009, 0.509], ["Si", 0.0002, 0.8323, 0.5088], ["Si", 0.0, 0.3333, 0.5092], ["C", 0.1667, 0.5, 0.4952], ["C", 0.3333, 0.8333, 0.4952], ["C", 0.1667, 1.0, 0.4952], ["C", 0.3333, 0.3333, 0.4952], ["C", 0.5, 0.6667, 0.4952], ["C", 0.5, 0.1667, 0.4952], ["C", 0.6667, 0.5, 0.4952], ["C", 0.8333, 0.8333, 0.4952], ["C", 0.6667, 1.0, 0.4952], ["C", 0.8333, 0.3333, 0.4952], ["C", 0.0, 0.6667, 0.4952], ["C", 0.0, 0.1667, 0.4952], ["Si", 0.1667, 0.5, 0.4566], ["Si", 0.3333, 0.8333, 0.4566], ["Si", 0.1667, 1.0, 0.4566], ["Si", 0.3333, 0.3333, 0.4566], ["Si", 0.5, 0.6667, 0.4566], ["Si", 0.5, 0.1667, 0.4566], ["Si", 0.6667, 0.5, 0.4566], ["Si", 0.8333, 0.8333, 0.4566], ["Si", 0.6667, 1.0, 0.4566], ["Si", 0.8333, 0.3333, 0.4566], ["Si", 0.0, 0.6667, 0.4566], ["Si", 0.0, 0.1667, 0.4566], ["C", 0.1667, 0.6667, 0.4437], ["C", 0.3333, 0.0, 0.4437], ["C", 0.1667, 0.1667, 0.4437], ["C", 0.3333, 0.5, 0.4437], ["C", 0.5, 0.8333, 0.4437], ["C", 0.5, 0.3333, 0.4437], ["C", 0.6667, 0.6667, 0.4437], ["C", 0.8333, 0.0, 0.4437], ["C", 0.6667, 0.1667, 0.4437], ["C", 0.8333, 0.5, 0.4437], ["C", 0.0, 0.8333, 0.4437], ["C", 0.0, 0.3333, 0.4437], ["Si", 0.1667, 0.6667, 0.4052], ["Si", 0.3333, 0.0, 0.4052], ["Si", 0.1667, 0.1667, 0.4052], ["Si", 0.3333, 0.5, 0.4052], ["Si", 0.5, 0.8333, 0.4052], ["Si", 0.5, 0.3333, 0.4052], ["Si", 0.6667, 0.6667, 0.4052], ["Si", 0.8333, 0.0, 0.4052], ["Si", 0.6667, 0.1667, 0.4052], ["Si", 0.8333, 0.5, 0.4052], ["Si", 0.0, 0.8333, 0.4052], ["Si", 0.0, 0.3333, 0.4052], ["C", 1.0, 0.5, 0.3924], ["C", 0.1667, 0.8333, 0.3924], ["C", 0.0, 0.0, 0.3924], ["C", 0.1667, 0.3333, 0.3924], ["C", 0.3333, 0.6667, 0.3924], ["C", 0.3333, 0.1667, 0.3924], ["C", 0.5, 0.5, 0.3924], ["C", 0.6667, 0.8333, 0.3924], ["C", 0.5, 1.0, 0.3924], ["C", 0.6667, 0.3333, 0.3924], ["C", 0.8333, 0.6667, 0.3924], ["C", 0.8333, 0.1667, 0.3924], ["Si", 1.0, 0.5, 0.3538], ["Si", 0.1667, 0.8333, 0.3538], ["Si", 0.0, 0.0, 0.3538], ["Si", 0.1667, 0.3333, 0.3538], ["Si", 0.3333, 0.6667, 0.3538], ["Si", 0.3333, 0.1667, 0.3538], ["Si", 0.5, 0.5, 0.3538], ["Si", 0.6667, 0.8333, 0.3538], ["Si", 0.5, 1.0, 0.3538], ["Si", 0.6667, 0.3333, 0.3538], ["Si", 0.8333, 0.6667, 0.3538], ["Si", 0.8333, 0.1667, 0.3538], ["C", 0.1667, 0.6667, 0.3409], ["C", 0.3333, 0.0, 0.3409], ["C", 0.1667, 0.1667, 0.3409], ["C", 0.3333, 0.5, 0.3409], ["C", 0.5, 0.8333, 0.3409], ["C", 0.5, 0.3333, 0.3409], ["C", 0.6667, 0.6667, 0.3409], ["C", 0.8333, 0.0, 0.3409], ["C", 0.6667, 0.1667, 0.3409], ["C", 0.8333, 0.5, 0.3409], ["C", 0.0, 0.8333, 0.3409], ["C", 0.0, 0.3333, 0.3409], ["H", 0.1667, 0.6667, 0.3191], ["H", 0.3333, 0.0, 0.3191], ["H", 0.1667, 0.1667, 0.3191], ["H", 0.3333, 0.5, 0.3191], ["H", 0.5, 0.8333, 0.3191], ["H", 0.5, 0.3333, 0.3191], ["H", 0.6667, 0.6667, 0.3191], ["H", 0.8333, 0.0, 0.3191], ["H", 0.6667, 0.1667, 0.3191], ["H", 0.8333, 0.5, 0.3191], ["H", 0.0, 0.8333, 0.3191], ["H", 0.0, 0.3333, 0.3191], ["Si", 0.9997, 0.502, 0.9975], ["Si", 0.1634, 0.8387, 0.9999], ["Si", 0.0, 0.0007, 0.9993], ["Si", 0.1738, 0.3385, 0.9989], ["Si", 0.331, 0.6687, 0.9998], ["Si", 0.3276, 0.1658, 0.9998], ["Si", 0.5005, 0.4994, 0.9994], ["Si", 0.6644, 0.8371, 0.9996], ["Si", 0.4948, 0.0, 0.002], ["Si", 0.6647, 0.3332, 0.9988], ["Si", 0.8323, 0.6677, 0.9988], ["Si", 0.8333, 0.1664, 0.0005], ["C", 0.1635, 0.669, 0.0119], ["C", 0.3307, 0.0018, 0.0133], ["C", 0.1642, 0.1675, 0.0128], ["C", 0.3356, 0.5042, 0.013], ["C", 0.4983, 0.835, 0.0132], ["C", 0.4975, 0.3311, 0.0125], ["C", 0.6662, 0.6698, 0.012], ["C", 0.8332, 0.0006, 0.0125], ["C", 0.666, 0.1666, 0.0127], ["C", 0.8326, 0.5, 0.0118], ["C", 0.9972, 0.8344, 0.013], ["C", 0.0008, 0.3353, 0.0113], ["Si", 0.1654, 0.6666, 0.0508], ["Si", 0.3326, 0.0003, 0.0517], ["Si", 0.1663, 0.1669, 0.0512], ["Si", 0.3338, 0.5006, 0.0511], ["Si", 0.4997, 0.8331, 0.0515], ["Si", 0.4995, 0.3329, 0.051], ["Si", 0.6666, 0.6673, 0.0508], ["Si", 0.8336, 0.9999, 0.0512], ["Si", 0.6668, 0.1671, 0.0514], ["Si", 0.8335, 0.5001, 0.0506], ["Si", 0.9993, 0.8333, 0.0512], ["Si", 0.0003, 0.3341, 0.0506], ["C", 0.1667, 0.5, 0.0641], ["C", 0.3333, 0.8333, 0.0641], ["C", 0.1667, 1.0, 0.0641], ["C", 0.3333, 0.3333, 0.0641], ["C", 0.5, 0.6667, 0.0641], ["C", 0.5, 0.1667, 0.0641], ["C", 0.6667, 0.5, 0.0641], ["C", 0.8333, 0.8333, 0.0641], ["C", 0.6667, 1.0, 0.0641], ["C", 0.8333, 0.3333, 0.0641], ["C", 0.0, 0.6667, 0.0641], ["C", 0.0, 0.1667, 0.0641], ["Si", 0.1667, 0.5, 0.1028], ["Si", 0.3333, 0.8333, 0.1028], ["Si", 0.1667, 1.0, 0.1028], ["Si", 0.3333, 0.3333, 0.1028], ["Si", 0.5, 0.6667, 0.1028], ["Si", 0.5, 0.1667, 0.1028], ["Si", 0.6667, 0.5, 0.1028], ["Si", 0.8333, 0.8333, 0.1028], ["Si", 0.6667, 1.0, 0.1028], ["Si", 0.8333, 0.3333, 0.1028], ["Si", 0.0, 0.6667, 0.1028], ["Si", 0.0, 0.1667, 0.1028], ["C", 0.1667, 0.6667, 0.1157], ["C", 0.3333, 0.0, 0.1157], ["C", 0.1667, 0.1667, 0.1157], ["C", 0.3333, 0.5, 0.1157], ["C", 0.5, 0.8333, 0.1157], ["C", 0.5, 0.3333, 0.1157], ["C", 0.6667, 0.6667, 0.1157], ["C", 0.8333, 0.0, 0.1157], ["C", 0.6667, 0.1667, 0.1157], ["C", 0.8333, 0.5, 0.1157], ["C", 0.0, 0.8333, 0.1157], ["C", 0.0, 0.3333, 0.1157], ["Si", 0.1667, 0.6667, 0.1542], ["Si", 0.3333, 0.0, 0.1542], ["Si", 0.1667, 0.1667, 0.1542], ["Si", 0.3333, 0.5, 0.1542], ["Si", 0.5, 0.8333, 0.1542], ["Si", 0.5, 0.3333, 0.1542], ["Si", 0.6667, 0.6667, 0.1542], ["Si", 0.8333, 0.0, 0.1542], ["Si", 0.6667, 0.1667, 0.1542], ["Si", 0.8333, 0.5, 0.1542], ["Si", 0.0, 0.8333, 0.1542], ["Si", 0.0, 0.3333, 0.1542], ["C", 1.0, 0.5, 0.1669], ["C", 0.1667, 0.8333, 0.1669], ["C", 0.0, 0.0, 0.1669], ["C", 0.1667, 0.3333, 0.1669], ["C", 0.3333, 0.6667, 0.1669], ["C", 0.3333, 0.1667, 0.1669], ["C", 0.5, 0.5, 0.1669], ["C", 0.6667, 0.8333, 0.1669], ["C", 0.5, 1.0, 0.1669], ["C", 0.6667, 0.3333, 0.1669], ["C", 0.8333, 0.6667, 0.1669], ["C", 0.8333, 0.1667, 0.1669], ["Si", 1.0, 0.5, 0.2056], ["Si", 0.1667, 0.8333, 0.2056], ["Si", 0.0, 0.0, 0.2056], ["Si", 0.1667, 0.3333, 0.2056], ["Si", 0.3333, 0.6667, 0.2056], ["Si", 0.3333, 0.1667, 0.2056], ["Si", 0.5, 0.5, 0.2056], ["Si", 0.6667, 0.8333, 0.2056], ["Si", 0.5, 1.0, 0.2056], ["Si", 0.6667, 0.3333, 0.2056], ["Si", 0.8333, 0.6667, 0.2056], ["Si", 0.8333, 0.1667, 0.2056], ["C", 0.1667, 0.6667, 0.2184], ["C", 0.3333, 0.0, 0.2184], ["C", 0.1667, 0.1667, 0.2184], ["C", 0.3333, 0.5, 0.2184], ["C", 0.5, 0.8333, 0.2184], ["C", 0.5, 0.3333, 0.2184], ["C", 0.6667, 0.6667, 0.2184], ["C", 0.8333, 0.0, 0.2184], ["C", 0.6667, 0.1667, 0.2184], ["C", 0.8333, 0.5, 0.2184], ["C", 0.0, 0.8333, 0.2184], ["C", 0.0, 0.3333, 0.2184], ["H", 0.1667, 0.6667, 0.2403], ["H", 0.3333, 0.0, 0.2403], ["H", 0.1667, 0.1667, 0.2403], ["H", 0.3333, 0.5, 0.2403], ["H", 0.5, 0.8333, 0.2403], ["H", 0.5, 0.3333, 0.2403], ["H", 0.6667, 0.6667, 0.2403], ["H", 0.8333, 0.0, 0.2403], ["H", 0.6667, 0.1667, 0.2403], ["H", 0.8333, 0.5, 0.2403], ["H", 0.0, 0.8333, 0.2403], ["H", 0.0, 0.3333, 0.2403], ["Sr", 0.7069, 0.0111, 0.6761], ["O", 0.4204, 0.6394, 0.8272], ["O", 0.8716, 0.7031, 0.7047], ["Sr", 0.4462, 0.3183, 0.624], ["O", 0.6456, 0.5762, 0.9089], ["O", 0.5041, 0.5186, 0.5943], ["O", 0.9892, 0.3442, 0.6551], ["O", 0.3065, 0.1503, 0.9662], ["O", 0.1612, 0.7123, 0.6542], ["O", 0.0335, 0.0131, 0.8386], ["Sr", 0.0776, 0.2203, 0.7425], ["Sr", 0.6318, 0.9877, 0.7489], ["O", 0.8551, 0.0483, 0.7205], ["O", 0.7574, 0.4821, 0.6621], ["Sr", 0.52, 0.5592, 0.8681], ["O", 0.3023, 0.0019, 0.8394], ["Nb", 0.906, 0.5986, 0.7957], ["Sr", 0.1909, 0.544, 0.6228], ["O", 0.3323, 0.1381, 0.5927], ["O", 0.5828, 0.627, 0.6724], ["O", 0.1375, 0.0355, 0.7422], ["O", 0.5594, 0.1401, 0.6494], ["Sr", 0.1555, 0.002, 0.7926], ["O", 0.0326, 0.5096, 0.899], ["Sr", 0.0303, 0.1629, 0.6283], ["Sr", 0.6081, 0.6875, 0.7932], ["O", 0.7167, 0.5299, 0.7823], ["O", 0.0142, 0.1676, 0.7915], ["O", 0.1092, 0.4279, 0.8481], ["Sr", 0.8133, 0.8165, 0.9334], ["O", 0.4119, 0.9952, 0.7746], ["O", 0.5793, 0.8949, 0.9171], ["Sr", 0.0486, 0.9927, 0.6873], ["O", 0.8226, 0.1515, 0.9657], ["O", 0.662, 0.324, 0.9658], ["Sr", 0.0667, 0.8335, 0.8647], ["O", 0.9416, 0.4468, 0.7942], ["O", 0.8349, 0.6695, 0.9658], ["Sr", 0.0078, 0.8094, 0.6243], ["O", 0.3564, 0.2963, 0.8654], ["Nb", 0.6437, 0.0374, 0.9448], ["O", 0.6854, 0.9576, 0.8012], ["Sr", 0.4191, 0.9645, 0.6148], ["O", 0.6607, 0.8566, 0.9658], ["Sr", 0.1898, 0.7195, 0.9362], ["Sr", 0.8209, 0.4996, 0.9337], ["Sr", 0.4373, 0.8853, 0.8151], ["O", 0.4857, 0.9366, 0.7062], ["O", 0.8592, 0.9221, 0.6515], ["Sr", 0.4868, 0.0166, 0.8862], ["O", 0.3252, 0.0486, 0.9161], ["O", 0.8541, 0.1219, 0.8459], ["Nb", 0.326, 0.8091, 0.6797], ["O", 0.6755, 0.18, 0.9191], ["O", 0.9199, 0.6239, 0.834], ["Sr", 0.8639, 0.8377, 0.7448], ["O", 0.9932, 0.4994, 0.5942], ["O", 0.1819, 0.8318, 0.5929], ["O", 0.813, 0.1456, 0.5945], ["O", 0.4604, 0.8175, 0.653], ["Sr", 0.4357, 0.1726, 0.6849], ["Nb", 0.4074, 0.2038, 0.8394], ["Sr", 0.223, 0.4279, 0.8029], ["O", 0.2422, 0.9265, 0.6899], ["Sr", 0.8501, 0.3449, 0.8403], ["O", 0.0485, 0.7469, 0.7744], ["O", 0.815, 0.677, 0.5943], ["O", 0.996, 0.9896, 0.5936], ["Nb", 0.1892, 0.5673, 0.8755], ["O", 0.3184, 0.421, 0.7579], ["Nb", 0.8803, 0.0248, 0.815], ["Nb", 0.6978, 0.5642, 0.6883], ["O", 0.6059, 0.7547, 0.7482], ["O", 0.0047, 0.5026, 0.9636], ["Sr", 0.9962, 0.518, 0.6837], ["O", 0.8693, 0.8532, 0.7975], ["Sr", 0.0257, 0.3082, 0.9369], ["O", 0.165, 0.8632, 0.9668], ["O", 0.6377, 0.3186, 0.5927], ["Nb", 0.1596, 0.0126, 0.9375], ["Sr", 0.4699, 0.6343, 0.9373], ["O", 0.5889, 0.231, 0.8483], ["O", 0.4901, 0.0006, 0.9673], ["Sr", 0.242, 0.8714, 0.739], ["Sr", 0.7925, 0.3192, 0.6259], ["O", 0.1774, 0.3436, 0.5943], ["O", 0.1932, 0.3484, 0.9665], ["O", 0.2667, 0.7675, 0.8719], ["Sr", 0.485, 0.3295, 0.761], ["O", 0.0037, 0.9972, 0.9656], ["O", 0.5071, 0.4921, 0.9668], ["O", 0.3731, 0.2671, 0.8065], ["O", 0.245, 0.1831, 0.6602], ["Sr", 0.4807, 0.3099, 0.9352], ["Sr", 0.641, 0.7399, 0.6237], ["O", 0.5682, 0.4197, 0.713], ["O", 0.04, 0.8339, 0.9167], ["O", 0.2418, 0.6515, 0.7049], ["O", 0.3312, 0.6799, 0.9669], ["Sr", 0.0852, 0.1953, 0.8706], ["Sr", 0.4265, 0.5881, 0.7197], ["O", 0.3111, 0.5285, 0.8959], ["O", 0.381, 0.715, 0.5926], ["O", 0.097, 0.1224, 0.9167]]}, "structure_after_r2scan": {"lattice_angstrom": [[9.228, 5.328, 0.0], [-9.228, 5.328, 0.0], [0.0, 0.0, 48.994]], "sites_fractional": [["Si", 0.9974, 0.4975, 0.5617], ["Si", 0.1673, 0.8276, 0.5601], ["Si", 0.0037, 0.9968, 0.5609], ["Si", 0.1685, 0.3339, 0.5615], ["Si", 0.3397, 0.6721, 0.5602], ["Si", 0.3323, 0.1634, 0.5606], ["Si", 0.4965, 0.5012, 0.5614], ["Si", 0.6712, 0.835, 0.5509], ["Si", 0.503, 0.0045, 0.5495], ["Si", 0.6607, 0.3343, 0.5611], ["Si", 0.8322, 0.6669, 0.5617], ["Si", 0.8327, 0.163, 0.5617], ["C", 0.1679, 0.6634, 0.5472], ["C", 0.3325, 0.9974, 0.5459], ["C", 0.1672, 0.166, 0.5474], ["C", 0.3337, 0.5026, 0.5473], ["C", 0.5037, 0.8363, 0.5448], ["C", 0.4967, 0.3341, 0.5473], ["C", 0.6655, 0.6653, 0.5467], ["C", 0.8376, 0.0013, 0.5466], ["C", 0.6702, 0.1706, 0.5467], ["C", 0.8309, 0.4996, 0.548], ["C", 0.0012, 0.8305, 0.5472], ["C", 0.9984, 0.3304, 0.5481], ["Si", 0.1656, 0.6643, 0.5088], ["Si", 0.332, 0.9998, 0.5071], ["Si", 0.1672, 0.1671, 0.509], ["Si", 0.3321, 0.4992, 0.5088], ["Si", 0.4995, 0.8325, 0.5058], ["Si", 0.4986, 0.334, 0.5088], ["Si", 0.6667, 0.6653, 0.5075], ["Si", 0.8357, 0.0014, 0.5075], ["Si", 0.6687, 0.1692, 0.5074], ["Si", 0.8333, 0.5006, 0.5092], ["Si", 0.0003, 0.8319, 0.5088], ["Si", 1.0, 0.333, 0.5093], ["C", 0.1667, 0.5, 0.4952], ["C", 0.3333, 0.8333, 0.4952], ["C", 0.1667, 1.0, 0.4952], ["C", 0.3333, 0.3333, 0.4952], ["C", 0.5, 0.6667, 0.4952], ["C", 0.5, 0.1667, 0.4952], ["C", 0.6667, 0.5, 0.4952], ["C", 0.8333, 0.8333, 0.4952], ["C", 0.6667, 1.0, 0.4952], ["C", 0.8333, 0.3333, 0.4952], ["C", 0.0, 0.6667, 0.4952], ["C", 0.0, 0.1667, 0.4952], ["Si", 0.1667, 0.5, 0.4566], ["Si", 0.3333, 0.8333, 0.4566], ["Si", 0.1667, 1.0, 0.4566], ["Si", 0.3333, 0.3333, 0.4566], ["Si", 0.5, 0.6667, 0.4566], ["Si", 0.5, 0.1667, 0.4566], ["Si", 0.6667, 0.5, 0.4566], ["Si", 0.8333, 0.8333, 0.4566], ["Si", 0.6667, 1.0, 0.4566], ["Si", 0.8333, 0.3333, 0.4566], ["Si", 0.0, 0.6667, 0.4566], ["Si", 0.0, 0.1667, 0.4566], ["C", 0.1667, 0.6667, 0.4437], ["C", 0.3333, 0.0, 0.4437], ["C", 0.1667, 0.1667, 0.4437], ["C", 0.3333, 0.5, 0.4437], ["C", 0.5, 0.8333, 0.4437], ["C", 0.5, 0.3333, 0.4437], ["C", 0.6667, 0.6667, 0.4437], ["C", 0.8333, 0.0, 0.4437], ["C", 0.6667, 0.1667, 0.4437], ["C", 0.8333, 0.5, 0.4437], ["C", 0.0, 0.8333, 0.4437], ["C", 0.0, 0.3333, 0.4437], ["Si", 0.1667, 0.6667, 0.4052], ["Si", 0.3333, 0.0, 0.4052], ["Si", 0.1667, 0.1667, 0.4052], ["Si", 0.3333, 0.5, 0.4052], ["Si", 0.5, 0.8333, 0.4052], ["Si", 0.5, 0.3333, 0.4052], ["Si", 0.6667, 0.6667, 0.4052], ["Si", 0.8333, 0.0, 0.4052], ["Si", 0.6667, 0.1667, 0.4052], ["Si", 0.8333, 0.5, 0.4052], ["Si", 0.0, 0.8333, 0.4052], ["Si", 0.0, 0.3333, 0.4052], ["C", 1.0, 0.5, 0.3924], ["C", 0.1667, 0.8333, 0.3924], ["C", 0.0, 0.0, 0.3924], ["C", 0.1667, 0.3333, 0.3924], ["C", 0.3333, 0.6667, 0.3924], ["C", 0.3333, 0.1667, 0.3924], ["C", 0.5, 0.5, 0.3924], ["C", 0.6667, 0.8333, 0.3924], ["C", 0.5, 1.0, 0.3924], ["C", 0.6667, 0.3333, 0.3924], ["C", 0.8333, 0.6667, 0.3924], ["C", 0.8333, 0.1667, 0.3924], ["Si", 1.0, 0.5, 0.3538], ["Si", 0.1667, 0.8333, 0.3538], ["Si", 0.0, 0.0, 0.3538], ["Si", 0.1667, 0.3333, 0.3538], ["Si", 0.3333, 0.6667, 0.3538], ["Si", 0.3333, 0.1667, 0.3538], ["Si", 0.5, 0.5, 0.3538], ["Si", 0.6667, 0.8333, 0.3538], ["Si", 0.5, 1.0, 0.3538], ["Si", 0.6667, 0.3333, 0.3538], ["Si", 0.8333, 0.6667, 0.3538], ["Si", 0.8333, 0.1667, 0.3538], ["C", 0.1667, 0.6667, 0.3409], ["C", 0.3333, 0.0, 0.3409], ["C", 0.1667, 0.1667, 0.3409], ["C", 0.3333, 0.5, 0.3409], ["C", 0.5, 0.8333, 0.3409], ["C", 0.5, 0.3333, 0.3409], ["C", 0.6667, 0.6667, 0.3409], ["C", 0.8333, 0.0, 0.3409], ["C", 0.6667, 0.1667, 0.3409], ["C", 0.8333, 0.5, 0.3409], ["C", 0.0, 0.8333, 0.3409], ["C", 0.0, 0.3333, 0.3409], ["H", 0.1667, 0.6667, 0.3191], ["H", 0.3333, 0.0, 0.3191], ["H", 0.1667, 0.1667, 0.3191], ["H", 0.3333, 0.5, 0.3191], ["H", 0.5, 0.8333, 0.3191], ["H", 0.5, 0.3333, 0.3191], ["H", 0.6667, 0.6667, 0.3191], ["H", 0.8333, 0.0, 0.3191], ["H", 0.6667, 0.1667, 0.3191], ["H", 0.8333, 0.5, 0.3191], ["H", 0.0, 0.8333, 0.3191], ["H", 0.0, 0.3333, 0.3191], ["Si", 0.9999, 0.5, 0.998], ["Si", 0.1643, 0.8367, 0.0004], ["Si", 0.0006, 0.9989, 0.9998], ["Si", 0.1729, 0.3365, 0.9991], ["Si", 0.3326, 0.6673, 0.0], ["Si", 0.3278, 0.1644, 0.0002], ["Si", 0.5, 0.4978, 0.9998], ["Si", 0.6654, 0.8358, 0.0002], ["Si", 0.4961, 0.9995, 0.0022], ["Si", 0.6655, 0.3324, 0.9991], ["Si", 0.8325, 0.667, 0.9992], ["Si", 0.8333, 0.1646, 0.0011], ["C", 0.1647, 0.6677, 0.0119], ["C", 0.3314, 0.0006, 0.0134], ["C", 0.1647, 0.1666, 0.0129], ["C", 0.3353, 0.5023, 0.013], ["C", 0.4991, 0.8342, 0.0132], ["C", 0.4978, 0.3299, 0.0125], ["C", 0.6661, 0.6683, 0.0121], ["C", 0.834, 0.9994, 0.0128], ["C", 0.6665, 0.166, 0.0128], ["C", 0.8331, 0.4995, 0.0118], ["C", 0.998, 0.8329, 0.0131], ["C", 0.0008, 0.3337, 0.0115], ["Si", 0.1656, 0.6665, 0.0509], ["Si", 0.3328, 0.0002, 0.0517], ["Si", 0.1663, 0.1667, 0.0512], ["Si", 0.3337, 0.5003, 0.0512], ["Si", 0.4998, 0.833, 0.0516], ["Si", 0.4993, 0.3325, 0.0511], ["Si", 0.6665, 0.6671, 0.0509], ["Si", 0.8337, 0.9995, 0.0514], ["Si", 0.6668, 0.1669, 0.0515], ["Si", 0.8335, 0.5, 0.0507], ["Si", 0.9994, 0.833, 0.0513], ["Si", 0.0003, 0.3336, 0.0508], ["C", 0.1667, 0.5, 0.0641], ["C", 0.3333, 0.8333, 0.0641], ["C", 0.1667, 1.0, 0.0641], ["C", 0.3333, 0.3333, 0.0641], ["C", 0.5, 0.6667, 0.0641], ["C", 0.5, 0.1667, 0.0641], ["C", 0.6667, 0.5, 0.0641], ["C", 0.8333, 0.8333, 0.0641], ["C", 0.6667, 1.0, 0.0641], ["C", 0.8333, 0.3333, 0.0641], ["C", 0.0, 0.6667, 0.0641], ["C", 0.0, 0.1667, 0.0641], ["Si", 0.1667, 0.5, 0.1028], ["Si", 0.3333, 0.8333, 0.1028], ["Si", 0.1667, 1.0, 0.1028], ["Si", 0.3333, 0.3333, 0.1028], ["Si", 0.5, 0.6667, 0.1028], ["Si", 0.5, 0.1667, 0.1028], ["Si", 0.6667, 0.5, 0.1028], ["Si", 0.8333, 0.8333, 0.1028], ["Si", 0.6667, 1.0, 0.1028], ["Si", 0.8333, 0.3333, 0.1028], ["Si", 0.0, 0.6667, 0.1028], ["Si", 0.0, 0.1667, 0.1028], ["C", 0.1667, 0.6667, 0.1157], ["C", 0.3333, 0.0, 0.1157], ["C", 0.1667, 0.1667, 0.1157], ["C", 0.3333, 0.5, 0.1157], ["C", 0.5, 0.8333, 0.1157], ["C", 0.5, 0.3333, 0.1157], ["C", 0.6667, 0.6667, 0.1157], ["C", 0.8333, 0.0, 0.1157], ["C", 0.6667, 0.1667, 0.1157], ["C", 0.8333, 0.5, 0.1157], ["C", 0.0, 0.8333, 0.1157], ["C", 0.0, 0.3333, 0.1157], ["Si", 0.1667, 0.6667, 0.1542], ["Si", 0.3333, 0.0, 0.1542], ["Si", 0.1667, 0.1667, 0.1542], ["Si", 0.3333, 0.5, 0.1542], ["Si", 0.5, 0.8333, 0.1542], ["Si", 0.5, 0.3333, 0.1542], ["Si", 0.6667, 0.6667, 0.1542], ["Si", 0.8333, 0.0, 0.1542], ["Si", 0.6667, 0.1667, 0.1542], ["Si", 0.8333, 0.5, 0.1542], ["Si", 0.0, 0.8333, 0.1542], ["Si", 0.0, 0.3333, 0.1542], ["C", 1.0, 0.5, 0.1669], ["C", 0.1667, 0.8333, 0.1669], ["C", 0.0, 0.0, 0.1669], ["C", 0.1667, 0.3333, 0.1669], ["C", 0.3333, 0.6667, 0.1669], ["C", 0.3333, 0.1667, 0.1669], ["C", 0.5, 0.5, 0.1669], ["C", 0.6667, 0.8333, 0.1669], ["C", 0.5, 1.0, 0.1669], ["C", 0.6667, 0.3333, 0.1669], ["C", 0.8333, 0.6667, 0.1669], ["C", 0.8333, 0.1667, 0.1669], ["Si", 1.0, 0.5, 0.2056], ["Si", 0.1667, 0.8333, 0.2056], ["Si", 0.0, 0.0, 0.2056], ["Si", 0.1667, 0.3333, 0.2056], ["Si", 0.3333, 0.6667, 0.2056], ["Si", 0.3333, 0.1667, 0.2056], ["Si", 0.5, 0.5, 0.2056], ["Si", 0.6667, 0.8333, 0.2056], ["Si", 0.5, 1.0, 0.2056], ["Si", 0.6667, 0.3333, 0.2056], ["Si", 0.8333, 0.6667, 0.2056], ["Si", 0.8333, 0.1667, 0.2056], ["C", 0.1667, 0.6667, 0.2184], ["C", 0.3333, 0.0, 0.2184], ["C", 0.1667, 0.1667, 0.2184], ["C", 0.3333, 0.5, 0.2184], ["C", 0.5, 0.8333, 0.2184], ["C", 0.5, 0.3333, 0.2184], ["C", 0.6667, 0.6667, 0.2184], ["C", 0.8333, 0.0, 0.2184], ["C", 0.6667, 0.1667, 0.2184], ["C", 0.8333, 0.5, 0.2184], ["C", 0.0, 0.8333, 0.2184], ["C", 0.0, 0.3333, 0.2184], ["H", 0.1667, 0.6667, 0.2403], ["H", 0.3333, 0.0, 0.2403], ["H", 0.1667, 0.1667, 0.2403], ["H", 0.3333, 0.5, 0.2403], ["H", 0.5, 0.8333, 0.2403], ["H", 0.5, 0.3333, 0.2403], ["H", 0.6667, 0.6667, 0.2403], ["H", 0.8333, 0.0, 0.2403], ["H", 0.6667, 0.1667, 0.2403], ["H", 0.8333, 0.5, 0.2403], ["H", 0.0, 0.8333, 0.2403], ["H", 0.0, 0.3333, 0.2403], ["Sr", 0.7084, 0.9922, 0.6765], ["O", 0.4234, 0.613, 0.8288], ["O", 0.8764, 0.6812, 0.7044], ["Sr", 0.448, 0.3201, 0.623], ["O", 0.6519, 0.5706, 0.9092], ["O", 0.504, 0.5181, 0.5941], ["O", 0.005, 0.3482, 0.6539], ["O", 0.3056, 0.1458, 0.9664], ["O", 0.1699, 0.7127, 0.6544], ["O", 0.0172, 0.9738, 0.8406], ["Sr", 0.0769, 0.1962, 0.7449], ["Sr", 0.629, 0.9633, 0.7499], ["O", 0.8575, 0.0284, 0.722], ["O", 0.7469, 0.4462, 0.6643], ["Sr", 0.527, 0.5401, 0.8684], ["O", 0.2988, 0.9836, 0.8406], ["Nb", 0.8931, 0.5696, 0.7955], ["Sr", 0.1962, 0.543, 0.6218], ["O", 0.3318, 0.1363, 0.5929], ["O", 0.5892, 0.61, 0.6718], ["O", 0.1375, 0.012, 0.7444], ["O", 0.5706, 0.1109, 0.6505], ["Sr", 0.1497, 0.9638, 0.7939], ["O", 0.0484, 0.5079, 0.8986], ["Sr", 0.0379, 0.1592, 0.628], ["Sr", 0.6064, 0.6675, 0.7928], ["O", 0.7019, 0.5035, 0.7834], ["O", 0.0173, 0.1462, 0.7937], ["O", 0.1127, 0.4063, 0.8485], ["Sr", 0.818, 0.8181, 0.9333], ["O", 0.3998, 0.9488, 0.7769], ["O", 0.5779, 0.8859, 0.9175], ["Sr", 0.0606, 0.982, 0.687], ["O", 0.8227, 0.1481, 0.9665], ["O", 0.6638, 0.3245, 0.9661], ["Sr", 0.0671, 0.806, 0.8667], ["O", 0.914, 0.4096, 0.7938], ["O", 0.8343, 0.6702, 0.9661], ["Sr", 0.0118, 0.8106, 0.6227], ["O", 0.3545, 0.2769, 0.8635], ["Nb", 0.6453, 0.0278, 0.9458], ["O", 0.6831, 0.9302, 0.8031], ["Sr", 0.4219, 0.9592, 0.6138], ["O", 0.6631, 0.8552, 0.9661], ["Sr", 0.188, 0.7073, 0.9374], ["Sr", 0.8242, 0.502, 0.9348], ["Sr", 0.4354, 0.8553, 0.8185], ["O", 0.4936, 0.9221, 0.7068], ["O", 0.8699, 0.9157, 0.6523], ["Sr", 0.4911, 0.012, 0.8878], ["O", 0.3255, 0.0485, 0.916], ["O", 0.8556, 0.0997, 0.8466], ["Nb", 0.3349, 0.7998, 0.6797], ["O", 0.6849, 0.1711, 0.9194], ["O", 0.9212, 0.6026, 0.8335], ["Sr", 0.8655, 0.8171, 0.7442], ["O", 0.9944, 0.4968, 0.5945], ["O", 0.1854, 0.8308, 0.5926], ["O", 0.8122, 0.1385, 0.5942], ["O", 0.4653, 0.7984, 0.6535], ["Sr", 0.4494, 0.1634, 0.6835], ["Nb", 0.4085, 0.1834, 0.8386], ["Sr", 0.2356, 0.396, 0.805], ["O", 0.2551, 0.9202, 0.6914], ["Sr", 0.8532, 0.3231, 0.8407], ["O", 0.0363, 0.7116, 0.7733], ["O", 0.8151, 0.6739, 0.5943], ["O", 0.9935, 0.9864, 0.5934], ["Nb", 0.2012, 0.5522, 0.8749], ["O", 0.3208, 0.4028, 0.7582], ["Nb", 0.8795, 0.9995, 0.8161], ["Nb", 0.6989, 0.5447, 0.6888], ["O", 0.6063, 0.7324, 0.7474], ["O", 0.0053, 0.4994, 0.9641], ["Sr", 0.003, 0.514, 0.683], ["O", 0.8685, 0.8297, 0.7968], ["Sr", 0.0202, 0.299, 0.937], ["O", 0.1668, 0.8591, 0.967], ["O", 0.6391, 0.3142, 0.5935], ["Nb", 0.1601, 0.0042, 0.9387], ["Sr", 0.4732, 0.6306, 0.9374], ["O", 0.5914, 0.2169, 0.8479], ["O", 0.4922, 0.9999, 0.9674], ["Sr", 0.2386, 0.8438, 0.7395], ["Sr", 0.7957, 0.3069, 0.6256], ["O", 0.179, 0.3409, 0.5944], ["O", 0.1891, 0.344, 0.9664], ["O", 0.2815, 0.752, 0.8694], ["Sr", 0.4812, 0.307, 0.7604], ["O", 0.0052, 0.9934, 0.9661], ["O", 0.5053, 0.4885, 0.9671], ["O", 0.367, 0.2372, 0.8053], ["O", 0.2533, 0.1706, 0.6598], ["Sr", 0.4826, 0.3065, 0.9363], ["Sr", 0.6459, 0.7353, 0.6229], ["O", 0.5682, 0.4064, 0.714], ["O", 0.0422, 0.8217, 0.9178], ["O", 0.2472, 0.6407, 0.7046], ["O", 0.3361, 0.6774, 0.9671], ["Sr", 0.0862, 0.1712, 0.8712], ["Sr", 0.4255, 0.5667, 0.719], ["O", 0.3196, 0.5109, 0.8957], ["O", 0.3847, 0.7168, 0.592], ["O", 0.0818, 0.1025, 0.9173]]}, "definitions": "The barrier for holes is the channel's valence edge less the insulator's, and that for electrons is the insulator's conduction edge less the channel's. By our own rule, the glass's valence edge passes over one filled level for every 20 anions, which in oxides usually puts it 0.2 to 0.7 eV under the highest, and with nitrogen can put it further. Its conduction edge passes over up to as many empty levels that are spread over fewer than ten atoms.", "run_times": ["r²SCAN and HSE06 on the channel's crystal (8 atoms): 8 s on 16 vCPUs (Intel Xeon).", "melt, quench and vibrations of the glass with PET-MAD, 6 runs (92 atoms): 644 to 1,434 s each on 4 vCPUs (AMD EPYC, Intel Xeon).", "r²SCAN relaxation of the glass in the DFT code, 6 runs (92 atoms): 172 to 766 s each on 16 vCPUs (AMD EPYC, Intel Xeon).", "levels of the glass in the DFT code, once with HSE06 and twice with dielectric-dependent PBE0, 6 runs (92 atoms): 350 to 508 s each on 16 vCPUs (AMD EPYC, Intel Xeon).", "melt and quench of the insulator on the channel with PET-MAD, 10 runs (272 atoms): 1,213 to 1,842 s each on 16 vCPUs (AMD EPYC).", "r²SCAN relaxation of the stack in the DFT code, 10 runs (368 atoms): 256 to 598 s each on 16 vCPUs (AMD EPYC, Intel Xeon)."]}